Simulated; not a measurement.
{"formula": "Y3Ni6Al2", "space_group": "Im-3m", "property": "phonon-limited electrical resistivity", "method": {"name": "Harmonic phonons and their coupling to the electrons by linear response in r²SCAN, without spin–orbit coupling, and then the Boltzmann equation, whose result our own script scales to the converged plasma energy", "program": "dft", "known_error": "In our tests it gave 0.35 to 1.6 times the measured resistivities of 37 compounds, and typically 0.85 times."}, "notes": ["The mesh of phonons stands for a supercell 15 Å wide. The electrons' smearing of 0.4 eV, with which the phonons were calculated, can hide a weak charge-density wave. For the sums over the Fermi surface, the phonons and their coupling were interpolated onto a much denser mesh.", "The wire is a square one along an edge of the cubic cell, whose walls scatter every electron diffusely. Wires in other directions may differ: in our two tests on cubic metals, they gave up to 7% more in NiAl, and about twice as much in ReO₃.", "In our tests on 20 superconductors, λ in r²SCAN was typically 1.5 times the value inferred from experiment."], "caution": "Some of these results are doubtful; see the notes after them.", "values": {"resistivity_300K_microohm_cm": 61, "resistivity_rise_300K_percent_per_K": 0.37, "resistivity_77K_microohm_cm": 8.5, "resistivity_of_8nm_wire_along_best_of_three_axes_300K_microohm_cm": 98, "current_weighted_mean_free_path_300K_nm": 5.4, "drude_lifetime_300K_fs": 17, "electronic_thermal_conductivity_by_wiedemann_franz_300K_W_per_m_K": 12, "plasma_energy_eV": 2.2, "root_mean_square_fermi_speed_1e6_m_per_s": 0.24, "states_of_both_spins_at_fermi_level_per_eV_per_atom": 0.51, "electron_phonon_coupling_lambda": 0.29, "transport_electron_phonon_coupling": 0.27, "phonon_energy_below_which_half_of_the_transport_coupling_lies_meV": 19, "phonon_energy_below_which_half_of_the_resistivity_at_77K_lies_meV": 16}, "structure": {"cell": {"a": 8.882}, "sites": [["Y", "12e", 0.2942, 0, 0], ["Ni", "24h", 0, 0.3332, 0.3332], ["Al", "8c", 0.25, 0.25, 0.25]], "relaxed_in": "r²SCAN", "starting_structure": "a measured one from the Crystallography Open Database"}, "ground_state": {"method": "r²SCAN", "program": "dft", "energy_above_hull_meV_per_atom": 0, "magnetic_order": "none"}, "notes_on_the_results": {"notes": ["The density of states is averaged over much less than 0.1 eV, and a mean over that range differs from it.", "In μΩ cm, the resistivity is 1207 times the transport coupling, λ_tr, over the square of the plasma energy in eV, times 0.95 for how fully 300 K excites the phonons, and times 0.96 for the rest: the current favours the states that scatter least, and the bands change within kT of the Fermi level. The rise with temperature and the value at 77 K are by Ziman's formula, which at 77 K lay 10 to 80% above the full Boltzmann equation in our tests.", "The mean free path isn't scaled to the converged plasma energy, and its convergence with the mesh for the Fermi surface wasn't checked. With an eighth of the points on the mesh for the Fermi surface, the resistivity comes out 13% higher, and the wire's differs by 7%. That is usually mostly the coarser mesh's own error, and no error bar. The full mesh's density of states is within 3% of the converged one. The phonons' own mesh wasn't refined."]}, "run_times": {"this_property": ["r²SCAN single point, 2 runs (22 atoms): 11 s (3×3×3 k-mesh) and 25 s (7×7×7 k-mesh) on 4 vCPUs (AMD EPYC).", "r²SCAN relaxation (22 atoms, 5×5×5 k-mesh, 2 steps): 8 s on 16 vCPUs (AMD EPYC).", "r²SCAN DFPT electron–phonon coupling with its ground state, Boltzmann resistivity and Eliashberg equations (22 atoms, 4×4×4 k-mesh, 2×2×2 q-mesh, 12×12×12 fine k- and q-mesh): 3.8 h on 60 vCPUs (AMD EPYC).", "Together these used 230 vCPU-hours."]}}